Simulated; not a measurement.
{"formula": "Ca4Al6O12(SO4)", "space_group": "I-43m", "property": "large polarons", "method": {"name": "r²SCAN, by Fröhlich's model and Feynman's solution of it, from the band masses, the Born charges and the vibrations at Γ", "program": "dft", "known_error": "In our tests on six simple semiconductors and halides, the electrons' coupling lay within 20% of the value that follows from measurements in five (listed by Devreese, arXiv:cond-mat/0004497) and was half of it in CuCl (whose measured phonon we took from memory), and holes, edges of d or f bands and compounds of Pb, Bi or Po weren't tested."}, "notes": ["Masses are in electron masses, at the polar phonons' energy from each band edge, and α is the Fröhlich coupling. The model leaves out short-range forces, which can trap a carrier whatever its α.", "The remaining notes are on the crystal's structure and ground state.", "The gap in r²SCAN is typically 20 to 30% too narrow, by our tests."], "caution": "Some of these results are doubtful; see the notes after them.", "values": {"electron_frohlich_coupling": null, "electron_polaron_binding_meV": null, "electron_polaron_mass_m_e": null, "hole_frohlich_coupling": null, "hole_polaron_binding_meV": null, "hole_polaron_mass_m_e": null, "mean_longitudinal_polar_phonon_meV": null}, "structure": {"cell": {"a": 9.083}, "sites": [["Ca", "8c", 0.1873, 0.1873, 0.1873], ["Al", "12d", 0.25, 0.5, 0], ["S", "2a", 0, 0, 0], ["O", "8c", 0.4058, 0.4058, 0.4058], ["O", "24g", 0.1463, 0.1463, 0.4289]], "relaxed_in": "r²SCAN", "starting_structure": "a calculated one from the Materials Project"}, "ground_state": {"method": "r²SCAN", "program": "dft", "energy_above_hull_meV_per_atom": 37, "magnetic_order": "none"}, "notes_on_the_results": {"notes": ["A vibration at Γ is imaginary, at 103i cm⁻¹, so the crystal would distort. That vibration's kinetic energy is 94% O.", "ε∞ is 2.56. What follows is for the undistorted crystal, and leaves out any vibration that stays imaginary with the long wave's own field. By the others, 1/ε∞ − 1/ε₀, as a mean over directions, is 0.275. The longitudinal polar modes that screen most lie between 13 and 113 meV. One mean stands for them only roughly. Of all this, only ε∞ counts as a value.", "Electrons, at Γ: the conductivity mass is 0.48, and α uses ⟨√m⟩² = 0.48. Summed over the polar modes, α is 3.54, and with a mean phonon of 47 meV the length √(ħ/2mω) is 13.0 Å. The polaron is bound by 175 meV, and its mass is 1.1. None of these numbers for the electrons counts as a value, since the crystal would distort.", "Holes, at H: the conductivity mass is 8.3, and α uses ⟨√m⟩² = 8.8, over 3 bands. Summed over the polar modes, α is 15.16, and with a mean phonon of 47 meV the length √(ħ/2mω) is 3.0 Å. The polaron is bound by 1280 meV, and its mass is 7100. The bands' mixing, which is left out, would make the polaron heavier. The polaron's binding and mass are unsure, since so strongly coupled a carrier may well trap itself and hop, which a large polaron's model doesn't describe. None of these numbers for the holes counts as a value, since the crystal would distort.", "The remaining notes are on the crystal's structure and ground state.", "Another structure of this formula, one from the Materials Project in space group Aem2, lies 28 meV per atom below the crystal."]}, "run_times": {"this_property": ["r²SCAN DFPT Γ-point phonons, permittivity and Born charges with their ground state (27 atoms, 3×3×3 k-mesh, further k-points of its own for the field's response): 81 s on 16 vCPUs (Intel Xeon).", "r²SCAN single point with band energies, 2 runs (27 atoms, 3×3×3 k-mesh, bands at 49 k-points): 9 to 22 s each on 16 vCPUs.", "Together these used 30 vCPU-minutes."]}}